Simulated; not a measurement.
{"formula": "CaMnF5", "space_group": "C2/c", "property": "phonon spectrum", "method": {"name": "harmonic phonons by finite displacements in r²SCAN+U", "program": "Our DFT code for the forces and phonopy 4.13 for the interpolation, with our own scripts for the force constants and sums", "known_error": "In our tests of r²SCAN, 11 of 136 crystals with a measured structure had an imaginary mode, and in 7 crystals whose lowest mode was at 20i to 73i cm⁻¹, VASP's lay within 9 cm⁻¹ of it."}, "notes": ["The force constants are from frozen waves at 6 distinct wavevectors, on a superlattice that is at least 11 Å across.", "The LO–TO splitting is from Born charges and ε∞ found by perturbation theory in our DFT code with PBEsol+U, on the crystal as relaxed in PBEsol+U, with a U of 3.9 eV on Mn, so the longitudinal modes and the highest frequency are less sure than the rest.", "The optical frequencies at Γ are without the shift of the longitudinal modes.", "The zone's boundary is listed only where a wave doubles the cell.", "The dispersion's lines are in the reciprocal axes of the conventional cell, and run from Γ up to the wave that doubles the primitive cell. A point with * is interpolated, which is least sure for the lowest branches, and can make a real mode imaginary. At ζ = 0 the longitudinal modes have their shift for that direction.", "A negative frequency is an imaginary one.", "Wavevectors q are in the reciprocal axes of the conventional cell.", "The remaining notes are on the crystal's structure and ground state.", "In our tests on five chlorides and bromides, the gap in r²SCAN with a U was up to 1.5 eV too narrow. We have tested no fluoride, whose gap may be several eV too narrow.", "r²SCAN+U can choose the wrong magnetic order, or give one to a crystal that really has none."], "caution": "Some of these results are doubtful; see the notes after them.", "structure": {"cell": {"a": 9.008, "b": 6.377, "c": 7.876, "beta": 116.19}, "sites": [["Ca", "4e", 0, 0.4552, 0.25], ["Mn", "4a", 0, 0, 0], ["F", "4e", 0, 0.0946, 0.25], ["F", "8f", 0.0103, 0.2971, 0.9681], ["F", "8f", 0.2253, 0.0161, 0.6167]], "relaxed_in": "r²SCAN+U (U = 1.7 eV on Mn)", "starting_structure": "a measured one from the Crystallography Open Database"}, "values": {"has_imaginary_modes": true, "most_imaginary_frequency_cm-1": -23, "most_imaginary_at": "q = (1/2, 1/2, 0)", "highest_frequency_cm-1": 722, "optical_frequencies_at_gamma_cm-1": [24, 37, 63, 102, 132, 137, 148, 162, 173, 179, 190, 192, 205, 211, 223, 225, 227, 234, 243, 243, 252, 268, 270, 289, 290, 297, 313, 317, 329, 384, 392, 432, 477, 489, 494, 592, 598, 602, 632], "highest_longitudinal_frequency_at_gamma_cm-1": 722, "frequencies_at_zone_boundary_cm-1": {"q = (1/2, 1/2, 0)": [-23, 72, 73, 79, 93, 106, 111, 121, 127, 139, 144, 151, 171, 174, 183, 186, 207, 212, 224, 225, 230, 231, 247, 255, 257, 263, 287, 287, 312, 320, 331, 337, 368, 387, 441, 484, 532, 541, 593, 603, 604, 670], "q = (1, 0, 0)": [33, 49, 56, 71, 96, 96, 99, 132, 134, 141, 158, 172, 178, 187, 190, 198, 206, 212, 218, 228, 229, 237, 242, 248, 251, 273, 289, 291, 303, 314, 329, 358, 390, 432, 458, 478, 492, 494, 597, 606, 625, 631], "q = (0, 0, 1/2)": [50, 50, 70, 70, 72, 72, 105, 105, 120, 120, 142, 142, 198, 198, 210, 210, 214, 214, 230, 230, 251, 251, 259, 259, 272, 272, 297, 297, 303, 303, 336, 336, 381, 381, 479, 479, 492, 492, 598, 598, 638, 638], "q = (1/2, 1/2, 1/2)": [56, 78, 81, 86, 90, 99, 106, 118, 120, 123, 147, 147, 179, 183, 190, 192, 203, 205, 220, 226, 232, 233, 255, 260, 264, 269, 296, 304, 308, 310, 323, 326, 349, 355, 471, 473, 541, 547, 595, 598, 632, 636], "q = (1, 0, 1/2)": [71, 71, 83, 83, 85, 85, 122, 122, 137, 137, 144, 144, 190, 190, 199, 199, 205, 205, 211, 211, 238, 238, 246, 246, 271, 271, 301, 301, 331, 331, 341, 341, 372, 372, 469, 469, 500, 500, 596, 596, 640, 640]}, "dispersion_cm-1": {"(ζ, 0, 0)": {"ζ = 0": [0, 0, 0, 24, 37, 63, 102, 132, 137, 148, 162, 175, 179, 190, 192, 205, 213, 223, 225, 227, 237, 243, 252, 268, 270, 271, 289, 290, 297, 313, 329, 336, 384, 392, 432, 477, 489, 494, 592, 598, 632, 722], "ζ = 1/2*": [20, 36, 43, 67, 70, 89, 100, 132, 138, 143, 143, 175, 180, 187, 194, 206, 212, 213, 227, 229, 233, 241, 246, 251, 256, 289, 290, 296, 305, 315, 328, 331, 388, 419, 433, 481, 494, 501, 591, 602, 609, 694], "ζ = 1": [33, 49, 56, 71, 96, 96, 99, 132, 134, 141, 158, 172, 178, 187, 190, 198, 206, 212, 218, 228, 229, 237, 242, 248, 251, 273, 289, 291, 303, 314, 329, 358, 390, 432, 458, 478, 492, 494, 597, 606, 625, 631]}, "(0, ζ, 0)": {"ζ = 0": [0, 0, 0, 24, 37, 63, 102, 133, 137, 148, 162, 173, 179, 190, 205, 209, 211, 223, 225, 227, 234, 243, 243, 252, 268, 270, 289, 297, 313, 317, 329, 339, 385, 392, 432, 477, 494, 590, 592, 598, 602, 637], "ζ = 1/2*": [31, 67, 74, 76, 85, 104, 119, 120, 127, 138, 148, 155, 168, 177, 181, 184, 208, 222, 224, 229, 229, 232, 246, 255, 258, 260, 261, 267, 314, 326, 336, 343, 365, 405, 440, 472, 531, 575, 590, 608, 615, 626], "ζ = 1": [33, 49, 56, 71, 96, 96, 99, 132, 134, 141, 158, 172, 178, 187, 190, 198, 206, 212, 218, 228, 229, 237, 242, 248, 251, 273, 289, 291, 303, 314, 329, 358, 390, 432, 458, 478, 492, 494, 597, 606, 625, 631]}, "(0, 0, ζ)": {"ζ = 0": [0, 0, 0, 24, 37, 63, 102, 132, 148, 148, 162, 174, 179, 190, 192, 205, 212, 223, 225, 227, 235, 243, 252, 263, 268, 270, 290, 297, 313, 314, 329, 347, 384, 392, 477, 482, 489, 494, 592, 598, 632, 642], "ζ = 1/4*": [36, 39, 46, 47, 56, 68, 96, 123, 125, 139, 149, 168, 189, 194, 199, 207, 216, 220, 223, 234, 237, 250, 253, 267, 268, 274, 287, 296, 309, 311, 331, 343, 382, 388, 477, 481, 490, 494, 595, 599, 634, 641], "ζ = 1/2": [50, 50, 70, 70, 72, 72, 105, 105, 120, 120, 142, 142, 198, 198, 210, 210, 214, 214, 230, 230, 251, 251, 259, 259, 272, 272, 297, 297, 303, 303, 336, 336, 381, 381, 479, 479, 492, 492, 598, 598, 638, 638]}}, "density_of_states": {"bin_width_cm-1": 40, "percent_of_modes": [1, 8, 9, 9, 9, 15, 10, 9, 7, 3, 1, 4, 3, 3, 4, 4, 2, 0], "percent_imaginary": 0.1}, "mean_frequency_cm-1": null, "zero_point_energy_meV_per_atom": null, "vibrational_entropy_J_per_K_mol_atoms": null, "isochoric_heat_capacity_J_per_K_mol_atoms": null}, "ground_state": {"method": "r²SCAN+U", "program": "our DFT code", "energy_above_hull_meV_per_atom": 0, "magnetic_order": "antiferromagnetic"}, "notes_on_the_results": {"notes": ["There are imaginary modes at 1 of the 6 wavevectors that were calculated. The lowest calculated mode is 23i cm⁻¹ at q = (1/2, 1/2, 0). It has 100% of its kinetic energy on F. F moves furthest. So the crystal would probably distort at 0 K, unless zero-point motion prevents it. Heat can make such a structure stable, which harmonic phonons can't show.", "The sums over the modes don't count as values, since they need every mode to be real. With every imaginary mode, which is 0.1% of all, taken as a real one of the same size, the sums over the zone give a mean frequency of 272 cm⁻¹, a zero-point energy of 50.6 meV per atom, and at 298 K an entropy of 25.5 and a heat capacity of 21.1 J/(K·mol of atoms).", "The forces are those of its calculated antiferromagnetic order at 0 K.", "The remaining notes are on the crystal's structure and ground state.", "The crystal's relaxation began in space group P2/c with 28 atoms in the primitive cell, and ended within 0.03 Å of the higher symmetry of space group C2/c."]}, "run_times": {"this_property": ["Our DFT code, r²SCAN+U single point, 107 runs (spin-polarised): from 20 s (28 atoms, 64 k-points) to 60 s (56 atoms, 32 k-points) on 16 vCPUs (AMD EPYC), summing to 74 min.", "Our DFT code, PBEsol+U single point, 2 runs (28 atoms, 24 k-points, spin-polarised): 13 to 16 s each on 4 vCPUs (AMD EPYC).", "Our DFT code, PBEsol+U single point (28 atoms, 100 k-points, spin-polarised): 22 s on 16 vCPUs (AMD EPYC).", "Our DFT code, PBEsol+U search for the lowest filling of the orbitals (28 atoms, 9 k-points, spin-polarised, light settings): 12 s on 4 vCPUs (AMD EPYC).", "Our DFT code, PBEsol+U relaxation (28 atoms, 24 k-points, spin-polarised, 7 steps): 18 s on 16 vCPUs (AMD EPYC).", "Our DFT code, PBEsol+U single point with band energies, 3 runs (28 atoms, 100 k-points, spin-polarised): from 30 s (bands at 34 k-points) to 43 s (bands at 71 k-points) on 16 vCPUs (AMD EPYC), summing to 1.8 min.", "Our DFT code, PBEsol+U DFPT permittivity and Born charges with their ground state (28 atoms, 36 k-points, further k-points of its own for the field's response, spin-polarised): 68 s on 16 vCPUs (AMD EPYC).", "phonopy, phonon spectrum and thermal properties from given force constants (14 atoms): 7 s on 4 vCPUs (AMD EPYC).", "phonopy, phonon density of states from given force constants (14 atoms): 4 s on 4 vCPUs (AMD EPYC).", "phonopy, phonon dispersion from given force constants (14 atoms): 2 s on 4 vCPUs (AMD EPYC).", "Together these used 21 vCPU-hours."]}}